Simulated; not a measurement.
{"step": "TiBr2* → TiBr* + Br*", "face": "C54-TiSi₂(131)", "about": "Part of a network of reactions for the thermal atomic layer deposition of TiSi2 on itself. The slab was cut from the crystal at rev-vdW-DF2's lattice (a = 4.805, b = 8.267, c = 8.541 Å), and is 7.5 Å thick, with its lowest 50% of atoms held and Si and Ti outermost. In rev-vdW-DF2 its surface energy is 10% above that of the lowest face that was tried, (111), at chemical potentials midway between those of the film's equilibria with its two neighbouring solids. In rev-vdW-DF2's tests of this slab with Cl, CO and an adatom, a finer k-mesh than the energies' moved an energy of adsorption by up to 0.01 eV (0.8%), a wider cell (where the site was the same) by 0.008 eV (0.5%), and more held layers by 0.01 eV (0.7%), where the percentages are of those energies' mean size. By rev-vdW-DF2's static energies this ending would take up more Si even at the film's Si-poor limit, so a lone fragment here binds to a face that would probably be partly covered. The film is taken to be this form of the crystal, though it may grow in another, or be amorphous.", "method": "Plane-wave PAW DFT in our DFT code. rev-vdW-DF2 made the structures and vibrations, from starts that learned potentials proposed, and r²SCAN+rVV10, optB88-vdW and RPBE are single points on those structures. optB88-vdW is close kin to rev-vdW-DF2, so their agreement shows little, and RPBE has no dispersion, so it binds large fragments too weakly. A star marks what is adsorbed. Each fragment is alone in its cell on a clean face, where a film that grows is crowded and rough. Energies are electronic, with no zero-point energy unless they say so. The slab is Ti24Si48, with its lowest 36 atoms held, in a cell of 1.11 nm² by 22.5 Å, with a dipole correction. Its k-mesh is 2×2 shifted for structures and 3×3 shifted for energies, which are extrapolated from a Gaussian smearing of 0.2 eV. Each energy had a search for lower electronic states. rev-vdW-DF2's also tested for a magnet, and the other methods have spin only where it found one. Wavenumbers are with the slab held still, so by the reduced mass the stretch of a bond to one of its atoms is too low, by up to about half where that atom is much the lighter. Reactants and products are each at their lowest found, and apart, from runs that aren't among those timed here. Atoms count as bonded within 1.22 times the sum of their covalent radii plus 0.1 Å, and hollows of different stacking aren't told apart.", "search": "The learned potential PET-MAD began 18 scans and 40 guesses with the bonds half made, and refined the lowest, which it also tried at 24 other places. Another learned potential climbed from 32 copies of the lowest tops. DFT tried 2 of the lowest paths, and a lower one may exist. Moves between sites and conformers are taken to be faster than the step. One calculator jumped between all these structures, which is the likely cause of any warning on its trajectory's energy.", "known_errors": ["Against 15 barriers of small molecules on Ru, Rh, Ir and NiAl, derived from measurements (three are those of functionals that match molecular beams, one of them RPBE), the mean absolute error was 0.41 eV (46% of the mean size) in rev-vdW-DF2, 0.50 (55%) in r²SCAN+rVV10, 0.35 (39%) in optB88-vdW and 0.16 (18%) in RPBE. On average rev-vdW-DF2 put the 7 from the gas 0.56 eV (77%) too low, the 5 splittings on the surface 0.29 eV (31%) too low and the 3 recombinations 0.28 eV (22%) too high. In rev-vdW-DF2, 29 differences between them of over 0.2 eV (0.87 on average) were 58% off, and 86% had the right sign. So rev-vdW-DF2 missed our pass mark (0.2 eV and 25%, with differences under 50% off and 85% right in sign). RPBE met it. Trends between faces are barely tested. No measured case had a halogen, a precursor or a large ligand, or was on Mo or a silicide.", "In all 26 whole reactions that were checked against tabulated enthalpies (of metal halides, carbonyls and RuO₄), all four methods put the way from the gaseous precursor to the film too far uphill, by a mean 1.6 to 1.9 eV a molecule (47% to 57% of the mean size). Their spread doesn't show this error, and how it's shared among the steps is unknown.", "A random 162 steps were searched again on PET-MAD alone, about three times as hard and from another seed. In rev-vdW-DF2 its top was over 0.1 eV lower (about 14% of a typical barrier) in 24, and that much higher in 11. Only 10 of the lower ones were converged saddles that lead to the products, and those were at most 0.5 eV lower.", "As a test of the program alone, VASP made r²SCAN+rVV10 single points on the same structures for 1099 steps of smaller fragments without spin. Its barriers differed from our DFT code's by a mean 0.004 eV (0.6% of their mean size), and by at most 0.03."], "outcome": "The top is a saddle that was converged on DFT's forces, with a negative curvature along its mode. DFT relaxations from its two sides gave the structures before and after it. Those could stop at 0.05 eV/Å, so either may be a shelf and no true minimum.", "top_above_the_reactants_eV": {"rev-vdW-DF2": 0.95, "r²SCAN+rVV10": 1.04, "optB88-vdW": 0.96, "RPBE": 0.97, "range": "0.09 eV, 9% of their mean size (0.09 eV without RPBE)"}, "reaction_energy_eV": {"rev-vdW-DF2": 0.76, "r²SCAN+rVV10": 0.83, "optB88-vdW": 0.75, "RPBE": 0.72, "range": "0.11 eV, 14% of their mean size (0.08 eV without RPBE)", "signs": "agree"}, "rates": {"about": "By transition-state theory, at kT/h over the highest in free energy of the top and the two sides, with no tunnelling, diffusion or count of equivalent paths. Where two fragments meet, a constant is per site, and is to be multiplied by both coverages. The adsorbate's atoms vibrate harmonically on a rigid slab, with imaginary modes and those under 50 cm⁻¹ raised to that, which understates the entropy of what is loosely bound.", "°C": [200, 300, 400], "forward": {"rev-vdW-DF2_zero_point_change_to_the_top_eV": -0.01, "rev-vdW-DF2_prefactor_over_the_top_at_300_°C_per_s": "3.7e+12", "log10_rate_constant_per_s": {"rev-vdW-DF2": [2.6, 4.3, 5.6], "r²SCAN+rVV10": [1.6, 3.5, 4.9], "optB88-vdW": [2.4, 4.2, 5.5], "RPBE": [2.3, 4.1, 5.4], "range": [1.0, 0.8, 0.7], "range_without_RPBE": [1.0, 0.8, 0.7]}}, "backward": {"rev-vdW-DF2_zero_point_change_to_the_top_eV": -0.01, "rev-vdW-DF2_prefactor_over_the_top_at_300_°C_per_s": "1.7e+12", "log10_rate_constant_per_s": {"rev-vdW-DF2": [10.3, 10.6, 10.9], "r²SCAN+rVV10": [10.0, 10.4, 10.7], "optB88-vdW": [10.0, 10.4, 10.7], "RPBE": [9.6, 10.0, 10.4], "range": [0.7, 0.6, 0.5], "range_without_RPBE": [0.3, 0.2, 0.2]}}}, "in_rev-vdW-DF2": {"apart": {"TiBr2*": "Ti to 3 Si and 2 Ti; Br to 1 Ti (×2)", "TiBr*": "Ti to 4 Si and 2 Ti; Br to 1 Ti", "Br*": "Br to 1 Ti"}, "along_the_path": {"before": {"eV_against_the_top_on_the_structures_mesh": -0.28, "parting_Ti1–Br3_Å": 2.47, "bonded": "Ti to 3 Si and 2 Ti; Br to 1 Ti (×2)"}, "top": {"eV_against_the_top_on_the_structures_mesh": 0.0, "parting_Ti1–Br3_Å": 3.75, "bonded": "Ti to 4 Si and 2 Ti; Br to 1 Ti; Br to 2 Ti"}, "after": {"eV_against_the_top_on_the_structures_mesh": -0.21, "parting_Ti1–Br3_Å": 5.06, "bonded": "Ti to 4 Si and 2 Ti; Br to 1 Ti (×2)"}}, "at_the_top": {"bonds_to_the_slab_Å": {"Ti1–Si(s)": [2.33, 2.64, 2.79, 2.8], "Ti1–Ti(s)": [2.88, 3.17], "Br2–Ti(s)": [2.62], "Br3–Ti(s)": [2.52, 3.15]}, "own_bonds_Å": {"Ti1–Br2": 2.57}, "bader_charge_e": -0.09, "bader_charges_e": {"Ti1": 1.15, "Br2": -0.64, "Br3": -0.61}, "work_function_eV": {"clean": 4.38, "with_it": 4.57}, "d_band_centre_of_the_bonded_atoms_when_clean_eV": 1.04, "largest_move_of_a_slab_atom_Å": 0.44, "wavenumbers_cm-1": "7 46 55 77 115 124 146 210 284", "structure_Å": "Ti1 0.00 0.00 1.29; Br2 1.19 -1.89 2.55; Br3 -2.88 2.26 2.12; Ti(s) -2.09 0.77 -0.54; Si(s) 0.47 -0.52 -0.93; Si(s) 2.02 1.45 0.03; Si(s) -1.61 -1.71 0.08; Ti(s) 1.01 -2.76 0.09; Si(s) -0.32 2.47 0.02; Ti(s) -3.01 3.68 0.04"}}, "doubts": ["Some of these results are doubtful; see the notes after them."], "notes_on_the_results": {"doubts": ["On a rigid slab the saddle has no imaginary mode, so its lowest one is left out of the rates."]}, "run_times": ["a search for a fragment's poses with the learned potential PET-MAD (75 atoms): 332 s on 16 vCPUs (Intel Xeon).", "a search for a step's saddles with the learned potential PET-MAD (75 atoms): 573 s on 16 vCPUs (Intel Xeon).", "rev-vdW-DF2 search for a saddle and its ends in our DFT code, with the learned potential PET-MAD choosing the steps, 2 runs (75 atoms): 236 to 1,294 s each on 16 vCPUs (AMD EPYC, Intel Xeon).", "rev-vdW-DF2 relaxation of a slab in our DFT code (72 atoms): 31 s on 16 vCPUs (AMD EPYC).", "rev-vdW-DF2 single point on a slab in our DFT code, with a search for lower electronic states, 3 runs (72 to 75 atoms): 17 to 180 s each on 16 vCPUs (AMD EPYC, Intel Xeon).", "r²SCAN+rVV10 single point on a slab in our DFT code, with a search for lower electronic states, 2 runs (72 to 75 atoms): 97 to 120 s each on 16 vCPUs (AMD EPYC).", "optB88-vdW single point on a slab in our DFT code, with a search for lower electronic states, 2 runs (72 to 75 atoms): 41 to 45 s each on 16 vCPUs (AMD EPYC, Intel Xeon).", "RPBE single point on a slab in our DFT code, with a search for lower electronic states, 2 runs (72 to 75 atoms): 38 to 50 s each on 16 vCPUs (Intel Xeon).", "searches for saddles and their ends with a learned potential, and not DFT (75 atoms): 10 s on one shared H100.", "rev-vdW-DF2 force constants of an adsorbate by finite differences in our DFT code (75 atoms): 119 s on 16 vCPUs (AMD EPYC)."]}